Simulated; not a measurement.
{"formula": "Cr2IrB2", "space_group": "Pnnm", "property": "Mössbauer parameters", "of": {"nucleus": "193Ir"}, "method": {"name": "r²SCAN", "program": "dft", "known_error": "These runs use the DFT code's usual PAW data, as the ground state did."}, "notes": ["The hyperfine field rests on the calculated magnetic order, leaves out its orbital and dipolar parts, which can be as large, and isn't given as a value. It has hardly been tested at this nucleus, and may be several times off.", "Spin–orbit coupling is left out, which can move the gradients at and beside Ir. In our tests it moved some heavy elements' by next to nothing, and Bi's in Bi₂Se₃ by over half.", "The gradients are those of the magnetic state, whose order, uneven filling of the orbitals or slight distortion can give a site a gradient or an asymmetry that the structure's symmetry forbids.", "The remaining notes are on the crystal's structure and ground state.", "r²SCAN puts the magnetic metals Cr, Fe and Co too low in energy beside many of their compounds, so one that has been made can seem unstable, most of all where that element is among its competing phases.", "r²SCAN can give a metal moments that are too large, or that the real one lacks, and can choose the wrong order."], "values": {"sites": {"Ir": {"isomer_shift_mm_per_s": 0.87, "quadrupole_splitting_mm_per_s": 2.35, "Vzz_1e21_V_per_m2": 14.9, "asymmetry": 0.39, "Vzz_axis": "along c", "contact_hyperfine_field_T": null}}}, "structure": {"cell": {"a": 6.987, "b": 9.013, "c": 3.237}, "sites": [["Cr", "4g", 0.0759, 0.1308, 0], ["Cr", "4g", 0.3104, 0.87, 0], ["Ir", "4g", 0.1257, 0.6096, 0], ["B", "4g", 0.3797, 0.2618, 0], ["B", "4g", 0.3824, 0.4586, 0]], "relaxed_in": "r²SCAN", "starting_structure": "a calculated one from the Materials Project"}, "ground_state": {"method": "r²SCAN", "program": "dft", "energy_above_hull_meV_per_atom": 20, "magnetic_order": "antiferromagnetic"}, "notes_on_the_results": {"notes": ["The parameters are for atoms at rest. Velocities are for the γ ray of 73 keV. The splitting has the sign of eQVzz, for the ground level's tabulated quadrupole moment Q of +751 mb (Stone, IAEA, INDC(NDS)-0833, 2021).", "At Ir the calculation gives a contact hyperfine field of size 3.8 T.", "By Löwdin's projections in the DFT code, Ir's d orbitals hold 7.82 electrons, and dxy + dx²−y² − (dxz + dyz)/2 − dz² is −0.11, with z along the axis of Vzz. These counts move charge from anions to cations, so they compare only between sites with like neighbours, and to about 0.03 electron. A positive imbalance makes Vzz more positive, but uneven p orbitals, which aren't counted, often outweigh it.", "The isomer shift is against Ir metal, from the density at the nucleus by a straight line that is fitted to the measured shifts of 7 sites. So few sites make the known error itself unsure, and five of them are complex ions, which we calculated in salts of our own choice.", "The remaining notes are on the crystal's structure and ground state.", "Another structure of this formula, one from the Materials Project in space group Cmcm, lies 18 meV per atom below the crystal."]}, "run_times": {"this_property": ["r²SCAN single point with electric field gradients (20 atoms, 960 k-points, spin-polarised): 3.6 min on 16 vCPUs (Intel Xeon).", "r²SCAN single point with electric field gradients on a coarser k-mesh as a check (20 atoms, 440 k-points, spin-polarised): 2.3 min on 16 vCPUs (Intel Xeon).", "r²SCAN single point (20 atoms, 440 k-points, spin-polarised): 1.9 min on 16 vCPUs (AMD EPYC).", "Together these used 2.1 vCPU-hours."]}}